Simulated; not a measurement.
{"formula": "Cu2VO5", "space_group": "Pnnm", "property": "electric field gradients and quadrupole couplings", "method": {"name": "r²SCAN", "program": "dft", "known_error": "In our tests on 74 crystals, none a known magnet or with a U, 83 quadrupole couplings lay typically 10% from the measured ones, but small ones can be far off, and in four salts with nearly degenerate d orbitals Fe's Mössbauer splittings were mostly 1.6 to 3 times too large."}, "notes": ["The gradients are for atoms at rest. Vzz is the tensor's principal value of largest size. A coupling is the size of eQVzz/h, for the isotope's tabulated quadrupole moment Q (Stone, IAEA, INDC(NDS)-0833, 2021). A site's number counts its element's sites in the structure's order.", "The gradients are those of the magnetic state, whose order, uneven filling of the orbitals or slight distortion can give a site a gradient or an asymmetry that the structure's symmetry forbids. Where it makes a site's atoms differ, the largest is given. An NQR line leaves out the hyperfine field of that order, which would split it.", "The remaining notes are on the crystal's structure and ground state.", "r²SCAN can choose the wrong magnetic order, or give one to a crystal that really has none."], "caution": "Some of these results are doubtful; see the notes after them.", "values": {"sites": {"Cu1": {"Vzz_1e21_V_per_m2": -17.0, "asymmetry": 0.16, "Vzz_axis": "at 88° to its shortest bond (to O)", "isotope": "63Cu", "quadrupole_coupling_size_MHz": 90.6, "highest_NQR_line_MHz": 45.5}, "Cu2": {"Vzz_1e21_V_per_m2": 16.2, "asymmetry": 0.81, "Vzz_axis": "towards a neighbouring O", "isotope": "63Cu", "quadrupole_coupling_size_MHz": 86.3, "highest_NQR_line_MHz": 47.6}, "V": {"Vzz_1e21_V_per_m2": 3.38, "asymmetry": 0.82, "isotope": "51V", "quadrupole_coupling_size_MHz": 4.25, "highest_NQR_line_MHz": 0.844}, "O1": {"Vzz_1e21_V_per_m2": -15.6, "asymmetry": 0.23, "isotope": "17O", "quadrupole_coupling_size_MHz": 9.68, "highest_NQR_line_MHz": 2.88}, "O2": {"Vzz_1e21_V_per_m2": -7.37, "asymmetry": 0.14, "isotope": "17O", "quadrupole_coupling_size_MHz": 4.56, "highest_NQR_line_MHz": 1.36}, "O3": {"Vzz_1e21_V_per_m2": -8.21, "asymmetry": 0.3, "isotope": "17O", "quadrupole_coupling_size_MHz": 5.08, "highest_NQR_line_MHz": 1.5}, "O4": {"Vzz_1e21_V_per_m2": 4.97, "asymmetry": 0.85, "isotope": "17O", "quadrupole_coupling_size_MHz": 3.08, "highest_NQR_line_MHz": 0.834}}}, "structure": {"cell": {"a": 8.072, "b": 9.13, "c": 5.629}, "sites": [["Cu", "4e", 0, 0, 0.248], ["Cu", "4g", 0.3557, 0.1005, 0], ["V", "4g", 0.2685, 0.7449, 0], ["O", "4g", 0.1259, 0.07, 0], ["O", "4g", 0.3705, 0.5712, 0], ["O", "4g", 0.4069, 0.8947, 0], ["O", "8h", 0.1501, 0.7548, 0.2415]], "relaxed_in": "r²SCAN", "starting_structure": "a calculated one from the Alexandria database"}, "ground_state": {"method": "r²SCAN", "program": "dft", "energy_above_hull_meV_per_atom": 53, "magnetic_order": "antiferromagnetic"}, "notes_on_the_results": {"notes": ["By Löwdin's projections, Cu1's d orbitals hold 9.16 electrons, and dxy + dx²−y² − (dxz + dyz)/2 − dz² is −0.68, with z along the axis of Vzz; Cu2's d orbitals hold 9.19 electrons, and dxy + dx²−y² − (dxz + dyz)/2 − dz² is +0.50, with z along the axis of Vzz. These counts move charge from anions to cations, so they compare only between sites with like neighbours, and to about 0.03 electron. A positive imbalance makes Vzz more positive, but uneven p orbitals, which aren't counted, often outweigh it.", "Where the asymmetry is near 1, Vzz's sign and axis say little.", "The remaining notes are on the crystal's structure and ground state.", "Without a U, the gap in r²SCAN of a compound with moments on an open d shell can be several times too narrow."]}, "run_times": {"this_property": ["r²SCAN single point with electric field gradients (32 atoms, 90 k-points, spin-polarised): 87 s on 16 vCPUs (AMD EPYC).", "r²SCAN single point (32 atoms, 90 k-points, spin-polarised): 2.1 min on 16 vCPUs (AMD EPYC).", "Together these used 57 vCPU-minutes."]}}